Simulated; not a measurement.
{"formula": "TiNiIrZn", "space_group": "F-43m", "property": "Bader charges", "method": {"name": "r²SCAN, with Bader's analysis of the density", "program": "our DFT code", "known_error": "In our tests on over 100 crystals, our DFT code's and VASP's mean charges of an element differed by 0.01 e in the median, and by about 0.3 e at most, in perchlorates, where our DFT code's match a calculation with all the electrons."}, "notes": ["A Bader charge is not an oxidation state: in a salt it's usually smaller, and in an alloy it also counts how the atoms share the space.", "Our own script averages the atoms' charges, and gives any maximum of the density on a bond between two like atoms of a non-metal or metalloid to those atoms.", "Electrons between the atoms, as in an electride, count as an atom's unless the density has a maximum there.", "The values leave out spin–orbit coupling."], "caution": "The crystal's structure or ground state is in some doubt; see the notes after the results.", "values": {"mean_charges_e": {"Ti": 1.53, "Ni": -0.32, "Ir": -1.51, "Zn": 0.31}, "mean_basin_volumes_Å3": {"Ti": 8.9, "Ni": 12.8, "Ir": 20.7, "Zn": 11.0}}, "structure": {"cell": {"a": 5.981}, "sites": [["Ti", "4a", 0, 0, 0], ["Ni", "4c", 0.25, 0.25, 0.25], ["Ir", "4d", 0.75, 0.75, 0.75], ["Zn", "4b", 0.5, 0.5, 0.5]], "relaxed_in": "r²SCAN", "starting_structure": "a calculated one from the Alexandria database"}, "ground_state": {"method": "r²SCAN", "program": "our DFT code", "energy_above_hull_meV_per_atom": 26, "magnetic_order": "ferromagnetic", "kind_of_order_is_decided_in_this_method": false}, "notes_on_the_results": {"notes": ["The remaining notes are on the crystal's structure and ground state.", "Another structure of this formula, one from Alexandria in space group I-4m2, lies 26 meV per atom below the crystal.", "The magnetic order is undecided, since the lowest states are too close to rank with confidence. DFT often gives a metal weak moments that the real one lacks, so this one's may not be real."]}, "run_times": {"this_property": ["Our DFT code, r²SCAN single point with Bader charges (4 atoms, 16×16×16 k-mesh, spin-polarised): 86 s on 4 vCPUs (AMD EPYC)."]}}